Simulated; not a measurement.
{"formula": "CsRbK2OBr2", "space_group": "I4mm", "property": "band gap", "method": {"name": "HSE06, without phonons or spin–orbit coupling, but for the values that name the coupling", "program": "dft", "known_error": "In our tests on 150 semiconductors to which it gave 1 to 4 eV, HSE06 missed the measured gap by 0.3 eV on average, and was up to about 1 eV too narrow in ionic ones."}, "structure": {"cell": {"a": 5.19, "c": 17.377}, "sites": [["Cs", "2a", 0, 0, 0], ["Rb", "2a", 0, 0, 0.3116], ["K", "4b", 0, 0.5, 0.1569], ["O", "2a", 0, 0, 0.1582], ["Br", "2a", 0, 0, 0.5208], ["Br", "2a", 0, 0, 0.7882]], "relaxed_in": "r²SCAN+rVV10", "starting_structure": "a calculated one from the Open Quantum Materials Database"}, "values": {"band_gap_eV": 2.31, "gap_type": "direct", "valence_top_at": "Γ", "conduction_bottom_at": "Γ", "least_direct_gap_eV": 2.31, "band_gap_with_spin_orbit_eV": 2.3}, "ground_state": {"method": "r²SCAN+rVV10", "program": "dft", "energy_above_hull_meV_per_atom": 4, "band_gap_eV": 1.42, "magnetic_order": "none"}, "notes_on_the_results": {"notes": ["The gap with spin–orbit coupling is HSE06's, less the 0.01 eV that the coupling takes from the gap in r²SCAN on this structure."]}, "run_times": {"this_property": ["HSE06 single point with band energies (7 atoms, 64 k-points, bands at 2 k-points): 31 s on 16 vCPUs (Intel Xeon).", "r²SCAN single point, 2 runs (7 atoms): 8 s (36 k-points) and 16 s (147 k-points) on 4 vCPUs (Intel Xeon).", "r²SCAN single point with band energies, 2 runs (7 atoms, 36 k-points): 11 s (bands at 4 k-points) and 16 s (bands at 49 k-points) on 4 vCPUs (Intel Xeon).", "r²SCAN+SOC single point with band energies (7 atoms, 36 k-points, with a search for the band edges over many further k-points): 32 s on 16 vCPUs (Intel Xeon).", "Together these used 20 vCPU-minutes.", "Of these, the runs added for a study of the band edges with spin–orbit coupling (methods run: r²SCAN, r²SCAN+SOC) used 12 vCPU-minutes.", "A calculation may also rest on runs that weren't added for it."]}}